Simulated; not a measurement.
{"formula": "La4SnPTe2", "space_group": "P2/m", "property": "relaxed structure and formation energy", "method": {"name": "r²SCAN+rVV10", "program": "dft"}, "notes": ["A learned potential took the relaxation's first steps, and DFT finished it. No distortion of lower symmetry was looked for, except any that an order of spins or orbitals brings, so the crystal may be unstable against one.", "The values with spin–orbit coupling rest on a further run, with no atom moved. All the others leave it out.", "The hull is built from a list of measured and predicted phases of these elements, in the same method. Most of those were relaxed by a learned potential and then loosely by DFT, which in a few left the potential's cell as it was.", "The states at the Fermi level are averaged over about 0.1 eV.", "A label such as La1 counts that element's sites, in the structure's order.", "The formation energy is relative to double hcp La, grey Sn, black P (measured enthalpies usually start from red P or else from white P, which lies higher) and trigonal Te.", "Our list of phases has no other structure of this formula, so none was compared."], "structure": {"cell": {"a": 7.793, "b": 4.503, "c": 7.912, "beta": 109.15}, "sites": [["La", "2m", 0.2675, 0, 0.7755], ["La", "2n", 0.2535, 0.5, 0.2328], ["Sn", "1a", 0, 0, 0], ["P", "1e", 0.5, 0.5, 0], ["Te", "1f", 0, 0.5, 0.5], ["Te", "1g", 0.5, 0, 0.5]], "relaxed_in": "r²SCAN+rVV10", "before_relaxation": {"source": "a calculated one from the Alexandria database", "space_group": "P2/m", "cell": {"a": 7.819, "b": 4.51, "c": 7.916, "beta": 109.21}, "sites": [["La", "2m", 0.2684, 0, 0.7756], ["La", "2n", 0.255, 0.5, 0.2337], ["Sn", "1a", 0, 0, 0], ["P", "1e", 0.5, 0.5, 0], ["Te", "1f", 0, 0.5, 0.5], ["Te", "1g", 0.5, 0, 0.5]]}}, "values": {"formation_energy_eV_per_atom": -1.649, "energy_above_hull_meV_per_atom": 27, "cohesive_energy_eV_per_atom": 5.27, "band_gap_eV": 0.0, "states_at_fermi_level_per_eV_per_atom": 0.33, "unenhanced_sommerfeld_coefficient_mJ_per_K2_per_mol_of_atoms": 0.77, "density_g_per_cm3": 6.08, "volume_Å3_per_atom": 32.78, "magnetic_order": "none", "formation_energy_with_spin_orbit_eV_per_atom": -1.649, "band_gap_with_spin_orbit_eV": 0.0, "states_at_fermi_level_with_spin_orbit_per_eV_per_atom": 0.33, "dimensions_of_bonding": 3, "is_polar": false, "nearest_neighbours_Å": {"La–P": 3.07, "La–Sn": 3.15, "La–Te": 3.25}, "neighbours": {"La1": "2 P at 3.07 Å, 1 Sn at 3.15 Å and 3 Te (1 at 3.26 and 2 at 3.34 Å)", "La2": "1 P at 3.07 Å, 2 Sn at 3.16 Å and 3 Te (2 at 3.25 and 1 at 3.33 Å) [LaPTe₃, with angles of 86, 88, 92 and 178°]", "Sn": "6 La (2 at 3.15 and 4 at 3.16 Å) [octahedron, angles 86 to 94°]", "P": "6 La at 3.07 Å", "Te1": "6 La (2 at 3.33 and 4 at 3.34 Å)", "Te2": "6 La (4 at 3.25 and 2 at 3.26 Å)"}, "lowest_mixture_of_other_formulas": [{"formula": "La2PTe", "space_group": "R-3m", "share_of_atoms": 0.5, "formation_energy_eV_per_atom": -1.913, "structure_is_from": "Alexandria"}, {"formula": "La3SnTe2", "space_group": "C2/c", "share_of_atoms": 0.375, "formation_energy_eV_per_atom": -1.605, "structure_is_from": "Alexandria"}, {"formula": "LaSn", "space_group": "Cmcm", "share_of_atoms": 0.125, "formation_energy_eV_per_atom": -0.943, "structure_is_from": "the Materials Project"}], "energy_above_that_mixture_meV_per_atom": 27}, "notes_on_the_results": {"notes": ["Through its 2 P and 3 Te, La1 shares edges with 8 La, and corners with 9 La (La–P/Te–La 88 to 180°). Through its 1 P and 3 Te, La2 shares edges with 5 La, and corners with 10 La (La–P/Te–La 88 to 180°). That count leaves out Sn.", "No lower state came from starting with parallel spins."], "on_the_method": {"known_error": "On compounds with a large volume per atom in our tests, it missed measured formation enthalpies by 0.06 eV per atom and volumes by 1.7% on average. Its competing phases and elements may have used any of our builds. Put on one zero, their energies agreed within 0.13 meV per atom in nine of ten, but about one magnetic run in fifty ended in another state."}}, "run_times": {"relaxation_and_ground_state": ["The learned potential PET-MAD, first guess at the structure, which DFT may not use (8 atoms): 15 s on 4 vCPUs (Intel Xeon).", "r²SCAN+rVV10 single point, 2 runs (8 atoms): 14 s (120 k-points, light settings) and 18 s (32 k-points, spin-polarised) on 4 vCPUs (AMD EPYC).", "r²SCAN+rVV10 single point, 3 runs (8 atoms): from 10 s (120 k-points, spin-polarised, light settings) to 12 s (336 k-points) on 16 vCPUs (AMD EPYC), summing to 32 s.", "r²SCAN+rVV10 relaxation (8 atoms, 144 k-points, 4 steps): 12 s on 16 vCPUs (AMD EPYC).", "r²SCAN+rVV10 single point with band energies (8 atoms, 168 k-points, bands at 265 k-points): 15 s on 16 vCPUs (AMD EPYC).", "r²SCAN+rVV10 single point with density of states (8 atoms, 80 k-points, 640-point k-mesh for the density of states): 10 s on 16 vCPUs (AMD EPYC).", "r²SCAN+rVV10+SOC single point with density of states (8 atoms, 80 k-points, 640-point k-mesh for the density of states): 48 s on 16 vCPUs (AMD EPYC).", "Together these used 34 vCPU-minutes."]}}